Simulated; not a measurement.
{"formula": "AgAuSe4", "space_group": "P2_1/m", "property": "Bader charges", "method": {"name": "r²SCAN+rVV10, with Bader's analysis of the density", "program": "our DFT code", "known_error": "In our tests on over 100 crystals, our DFT code's and VASP's mean charges of an element differed by 0.01 e in the median, and by about 0.3 e at most, in perchlorates, where our DFT code's match a calculation with all the electrons."}, "notes": ["Sites are numbered by element in the order of the structure's list, and are given only where an element's atoms differ by 0.05 e or more.", "A Bader charge is not an oxidation state: in a salt it's usually smaller, and in an alloy it also counts how the atoms share the space.", "Our own script averages the atoms' charges, and gives any maximum of the density on a bond between two like atoms of a non-metal or metalloid to those atoms.", "Electrons between the atoms, as in an electride, count as an atom's unless the density has a maximum there.", "The values leave out spin–orbit coupling.", "The remaining notes are on the crystal's structure and ground state.", "The ground state's two gaps alone don't show whether spin–orbit coupling has inverted the bands.", "r²SCAN+rVV10 puts Cu's and Ag's filled d levels too high, so such a compound's gap is typically 0.6 to 1.1 eV too narrow, and can close."], "values": {"mean_charges_e": {"Ag": 0.33, "Au": 0.16, "Se": -0.12}, "charges_of_unlike_sites_e": {"Se1": -0.22, "Se2": -0.01, "Se3": -0.13}, "mean_basin_volumes_Å3": {"Ag": 20.3, "Au": 22.0, "Se": 24.4}}, "structure": {"cell": {"a": 4.312, "b": 7.682, "c": 8.458, "beta": 93.61}, "sites": [["Ag", "2e", 0.4818, 0.25, 0.6525], ["Au", "2a", 0, 0, 0], ["Se", "2e", 0.3473, 0.25, 0.9485], ["Se", "2e", 0.403, 0.25, 0.3466], ["Se", "4f", 0.0609, 0.007, 0.2954]], "relaxed_in": "r²SCAN+rVV10", "starting_structure": "a calculated one, made by putting other elements into a structure from the Materials Project or the Crystallography Open Database and relaxing it with the learned potential PET-OMat"}, "ground_state": {"method": "r²SCAN+rVV10", "program": "our DFT code", "energy_above_hull_meV_per_atom": 0, "magnetic_order": "none"}, "run_times": {"this_property": ["Our DFT code, r²SCAN+rVV10 single point with Bader charges (12 atoms, 330 k-points): 31 s on 16 vCPUs (Intel Xeon)."]}}